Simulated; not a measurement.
{"formula": "La3AgSiSe7", "space_group": "P6_3", "property": "orbital make-up of the electronic states", "method": {"name": "r²SCAN, with Löwdin's projections of the states", "program": "our DFT code", "known_error": "In our tests on 61 crystals, our DFT code and VASP agreed within 0.05 eV on a centre and 1 point on a share nine times in ten, but another choice of orbitals often changes a share by 10 to 60% of itself, and typically moves a centre by 0.1 eV, or by 0.3 for an early metal's d and 0.7 for a metal's p."}, "notes": ["Our DFT code projects the states on free atoms' orbitals, made orthogonal by Löwdin's method, and our own script averages over energy, so counts and shares are approximate.", "A shell's centre is the mean energy of the middle 80% of its filled states, over all its element's atoms, and its marks are the means around their 10% and 90% points. Its count includes its share of the bonds, so a formally empty shell has one too.", "Energies are from the valence-band top, and states are counted down to −12 eV, or −17 for La 5d, Si 3p and Se 4p. A shell may have gaps between its marks, so its centre is a mean and needn't be a level. Weight in a distant band can pull a mark far out, and the centre too.", "The shares of the highest filled and the lowest empty state are means over any states that are degenerate with them. Those within 0.3 eV can differ, since a flatter band nearby can outweigh that state.", "The rest of the states lies in shells that aren't named, such as most elements' outer s, or in no orbital, as between the atoms. Most metals' empty p shells aren't projected on, so their neighbours' counts and shares take in part of that weight.", "The d shell of La is wide enough to take in part of the neighbours' states, so its weight in the filled states can be too high.", "The f shell of La is empty in the free atom, so its count is mixed in from other states, and its weight in the filled states depends much on the projection.", "r²SCAN puts the empty f levels of La too low, so their share of the lowest empty states can be too high.", "These states are calculated without spin–orbit coupling, which would split Se 4p.", "The remaining notes are on the crystal's structure and ground state.", "r²SCAN puts Cu's and Ag's filled d levels too high, so such a compound's gap is typically 0.6 to 1.1 eV too narrow, and can close."], "caution": "The crystal's structure or ground state is in some doubt; see the notes after the results.", "structure": {"cell": {"a": 10.9, "c": 6.103}, "sites": [["Ag", "2a", 0, 0, 0], ["La", "6c", 0.1247, 0.3578, 0.4606], ["Si", "2b", "1/3", "2/3", 0.8696], ["Se", "2b", "1/3", "2/3", 0.2381], ["Se", "6c", 0.0916, 0.266, 0.9745], ["Se", "6c", 0.1125, 0.5884, 0.7249]], "relaxed_in": "r²SCAN", "starting_structure": "a measured one from the Crystallography Open Database"}, "values": {"filled_shells": {"Ag 4d": {"electrons_per_atom": 9.8, "centre_eV": -3.74, "lower_mark_eV": -4.4, "upper_mark_eV": -1.7}, "La 5d": {"electrons_per_atom": 1.7, "centre_eV": null, "lower_mark_eV": null, "upper_mark_eV": -0.9}, "La 4f": {"electrons_per_atom": 0.2, "centre_eV": -1.23, "lower_mark_eV": -3.3, "upper_mark_eV": -0.3}, "Si 3p": {"electrons_per_atom": 2.3, "centre_eV": null, "lower_mark_eV": null, "upper_mark_eV": -2.6}, "Se 4p": {"electrons_per_atom": 4.6, "centre_eV": -2.09, "lower_mark_eV": -4.5, "upper_mark_eV": -0.6}}, "shares_within_0.3_eV_of_the_valence_band_top_percent": {"Se 4p": 81, "Ag 4d": 6, "La 5d": 5, "La 4f": 4, "the rest": 3}, "shares_within_0.3_eV_of_the_conduction_band_bottom_percent": {"La 5d": 69, "La 4f": 16, "Se 4p": 4, "Si 3p": 2, "the rest": 9}, "shares_of_the_highest_filled_state_percent": {"Se 4p": 81, "Ag 4d": 6, "La 4f": 5, "La 5d": 5, "the rest": 3}, "shares_of_the_lowest_empty_state_percent": {"La 5d": 75, "La 4f": 10, "Si 3p": 3, "Se 4p": 3, "the rest": 9}}, "ground_state": {"method": "r²SCAN", "program": "our DFT code", "energy_above_hull_meV_per_atom": 0, "magnetic_order": "none"}, "notes_on_the_results": {"notes": ["Part of La 5d lies far down, among the s bands, which pull its lower mark down to −10.8 eV, and can pull its centre too, which comes out at −2.92 eV, so neither is given as a value.", "Part of Si 3p lies far down, among the s bands, which pull its lower mark down to −12.5 eV, and can pull its centre too, which comes out at −6.00 eV, so neither is given as a value.", "The remaining notes are on the crystal's structure and ground state.", "Its volume ends 8% larger than in the measured structure from which it began, which is beyond the usual error."]}, "run_times": {"this_property": ["Our DFT code, r²SCAN single point with density of states (24 atoms, 36 k-points, 324-point k-mesh for the density of states): 1.7 min on 16 vCPUs (AMD EPYC)."]}}